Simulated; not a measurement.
{"formula": "Ba3Au2Al3", "space_group": "Cmcm", "property": "optical response and colour of a metal", "method": {"name": "r²SCAN", "program": "dft", "known_error": "In our tests on 21 metals, its reflectance near 633 nm missed the measured one by 4 percentage points in the median, but by 19 to 28 in copper, TiN and AuAl₂, and in an earlier test by 38 in VN."}, "notes": ["The spectrum is that of independent particles, without local fields or spin–orbit coupling. The free electrons' damping isn't calculated, but taken as 0.1 eV. The transitions between bands are smeared by 0.1 eV, and their lifetimes, which would smooth peaks and dips, are left out.", "A reflectance is a flat surface's at normal incidence, and the colour is that of its mirror reflection in daylight. They and ε are means over polarisations. The film is free-standing and has that mean ε, and the sunlight is AM1.5G. The sphere is far smaller than the wavelength, and a value for a range is a mean over photon energy. The dip is the lowest clear local minimum from 390 to 750 nm, and its place is only rough.", "r²SCAN puts the filled d bands of Au too high, so any transitions from them begin too low, in a true metal by some tenths of an eV.", "The lowest plasmon is taken as the first energy at which ε₁ rises through zero with an ε₂ under 2, or under 5 if that zero is sharp. The strongest peak of energy loss can lie far higher. Over 8 eV ε₁ often grazes zero, so the plasmon can be many eV wide, and another zero could have counted. Its energy hasn't been tested against measurement."], "structure": {"cell": {"a": 4.525, "b": 12.395, "c": 16.929}, "sites": [["Ba", "4c", 0, 0.1483, 0.25], ["Ba", "8f", 0, 0.4584, 0.1047], ["Au", "8f", 0, 0.2538, 0.6119], ["Al", "4c", 0, 0.8472, 0.25], ["Al", "8f", 0, 0.1923, 0.035]], "relaxed_in": "r²SCAN", "starting_structure": "a calculated one from the Alexandria database"}, "values": {"unscreened_plasma_energy_of_free_electrons_eV": 2.78, "least_unscreened_plasma_energy_over_polarisations_eV": 2.3, "polarisation_of_plasmon_and_onset": "along a", "lowest_plasmon_eV": 9.22, "interband_onset_eV": null, "reflectance_percent": {"450 nm": 48, "550 nm": 43, "633 nm": 44, "650 nm": 45}, "permittivity_at_633_nm": {"ε1": -0.48, "ε2": 10}, "dip_in_reflectance": {"wavelength_nm": 600, "reflectance_percent": 42}, "interband_ε2": {"0.5 eV": 60, "0.75 eV": 40, "1 eV": 28, "1.25 eV": 19, "1.5 eV": 14, "2 eV": 10, "3 eV": 9.5, "5 eV": 4.6}, "plasmonic_quality_−ε1/ε2_at_633_nm": 0.05, "colour_CIELAB": {"L*": 71, "a*": 3, "b*": -5, "C*": 6}, "sunlight_absorbed_by_an_opaque_piece_percent": 46, "daylight_through_a_10_nm_film_percent": 38, "width_of_hyperbolic_range_eV": 0.0, "absorption_of_a_small_sphere_in_water_um2_per_um3": {"400 to 700 nm": 22, "700 to 1350 nm": 8.3}, "mean_interband_ε2_from_800_to_2500_nm": 30}, "ground_state": {"method": "r²SCAN", "program": "dft", "energy_above_hull_meV_per_atom": 93, "magnetic_order": "none"}, "notes_on_the_results": {"notes": ["The free electrons' plasma energy is 2.78 eV (3.4 along a, 2.3 along b and 2.5 along c). The plasmon is given for light polarised along a, where the crystal conducts best. That polarisation's ε₁ first rises through zero at 1.97 eV, but with an ε₂ of 9.3 that is too damped to count as a plasmon. The lowest zero that is sharp, or has little loss, is the plasmon at 9.22 eV.", "For light polarised along a, the ε₂ of the transitions between bands is already over 1 at 0.3 eV, the lowest energy that is looked at, so no onset is given. A clear window, in which it stays under 1 just above the plasmon, is looked for only where the plasmon lies under 5 eV.", "At 633 nm, by axis, ε is −0.18 + 9.2i along a, 0.53 + 10i along b and −1.8 + 12i along c. Depending on the polarisation, it reflects 41% along a, 41% along b and 48% along c, a contrast of 7 points.", "The absorption of a small sphere of it in water has no strong, clear peak between 0.5 and 5 eV, but rises to 96 μm² per μm³ by 5 eV. The sphere's plasmon needs ε₁ near −3.5 and a small ε₂.", "From 4.48 eV to 4.92 eV, ε₁ is negative for one polarisation and positive for another, and that is the widest of several such stretches. But to count as hyperbolic it has to be larger in size than ε₂ in both, and no such range is 0.05 eV wide. Within that stretch it comes nearest at 4.64 eV, where ε is −0.88 + 4.0i along a, 0.98 + 4.7i along b and −3.0 + 4.0i along c."]}, "run_times": {"this_property": ["r²SCAN single point with independent-particle optics (16 atoms, 180 k-points, 238 bands, k·p interpolation between the k-points): 4.4 min on 16 vCPUs (Intel Xeon)."]}}